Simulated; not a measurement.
{"formula": "ZrPd5Al4", "space_group": "P4/mmm", "property": "relaxed structure and formation energy", "method": {"name": "r²SCAN", "program": "dft", "known_error": "On alloys and other crystals with few anions or none in our tests, it missed measured formation enthalpies by 0.05 eV per atom and volumes by 1.5% on average. Its competing phases and elements may have used any of our builds. Put on one zero, their energies agreed within 0.13 meV per atom in nine of ten, but about one magnetic run in fifty ended in another state."}, "notes": ["A learned potential took the relaxation's first steps, and DFT finished it. No distortion of lower symmetry was looked for, except any that an order of spins or orbitals brings, so the crystal may be unstable against one.", "The hull is built from a list of measured and predicted phases of these elements, in the same method. Most of those were relaxed by a learned potential and then loosely by DFT, which in a few left the potential's cell as it was.", "In our tests the cohesive energies of 22 transition metals missed by 0.4 eV per atom on average, and a compound carries its elements' errors in proportion.", "The states at the Fermi level are averaged over about 0.1 eV.", "A label such as Pd1 counts that element's sites, in the structure's order.", "The formation energy is relative to ω-Zr (lower in r²SCAN than its usual form), fcc Pd (ferromagnetic in r²SCAN, unlike the real metal; the moments lower that metal by about 10 meV per Pd atom) and fcc Al.", "Our list of phases has no other structure of this formula, so none was compared."], "caution": "Some of these results are doubtful; see the notes after them.", "values": {"formation_energy_eV_per_atom": -0.851, "energy_above_hull_meV_per_atom": 47, "cohesive_energy_eV_per_atom": 4.91, "band_gap_eV": 0.0, "states_at_fermi_level_per_eV_per_atom": 0.42, "unenhanced_sommerfeld_coefficient_mJ_per_K2_per_mol_of_atoms": 1.0, "density_g_per_cm3": 8.11, "volume_Å3_per_atom": 14.96, "magnetic_order": "ferromagnetic", "kind_of_order_is_decided_in_this_method": false, "net_moment_μB_per_formula_unit": 0.13, "dimensions_of_bonding": 3, "is_polar": false, "nearest_neighbours_Å": {"Pd–Al": 2.59, "Zr–Pd": 2.97}, "neighbours": {"Zr": "8 Pd at 2.97 Å and 4 Zr at 3.03 Å [cuboctahedron]", "Pd1": "8 Al at 2.64 Å and 6 Pd (4 at 3.03 and 2 at 3.09 Å)", "Pd2": "4 Al at 2.59 Å, 4 Zr at 2.97 Å and 5 Pd (1 at 3.02 and 4 at 3.03 Å)", "Pd3": "8 Al (4 at 2.64 and 4 at 2.65 Å) and 6 Pd (1 at 3.02, 4 at 3.03 and 1 at 3.09 Å)", "Al1": "8 Pd (4 at 2.59 and 4 at 2.65 Å) and 5 Al (4 at 3.03 and 1 at 3.11 Å)", "Al2": "8 Pd at 2.64 Å and 6 Al (4 at 3.03, 1 at 3.08 and 1 at 3.11 Å)"}, "shortest_distances_of_other_pairs_Å": {"Zr–Al": 3.51}, "lowest_mixture_of_other_formulas": [{"formula": "PdAl", "space_group": "P2_13", "share_of_atoms": 0.578, "formation_energy_eV_per_atom": -0.926, "structure_is_from": "the Materials Project"}, {"formula": "Zr6Pd16Al7", "space_group": "Fm-3m", "share_of_atoms": 0.322, "formation_energy_eV_per_atom": -0.877, "structure_is_by_analogy": true}, {"formula": "ZrPdAl", "space_group": "P-62c", "share_of_atoms": 0.1, "formation_energy_eV_per_atom": -0.801, "structure_is_by_analogy": true}], "energy_above_that_mixture_meV_per_atom": 47}, "structure": {"cell": {"a": 3.028, "c": 16.321}, "sites": [["Zr", "1a", 0, 0, 0], ["Pd", "1d", 0.5, 0.5, 0.5], ["Pd", "2h", 0.5, 0.5, 0.1257], ["Pd", "2h", 0.5, 0.5, 0.3107], ["Al", "2g", 0, 0, 0.2151], ["Al", "2g", 0, 0, 0.4055]], "relaxed_in": "r²SCAN", "before_relaxation": {"source": "a calculated one from the Alexandria database", "space_group": "P4/mmm", "cell": {"a": 3.096, "c": 15.996}, "sites": [["Zr", "1a", 0, 0, 0], ["Pd", "1d", 0.5, 0.5, 0.5], ["Pd", "2h", 0.5, 0.5, 0.126], ["Pd", "2h", 0.5, 0.5, 0.3127], ["Al", "2g", 0, 0, 0.216], ["Al", "2g", 0, 0, 0.406]]}}, "notes_on_the_results": {"notes": ["Its moments are too faint for the states to be ranked, so the kind of order isn't decided.", "DFT often gives a metal weak moments that the real one lacks, so this one's may not be real."]}, "run_times": {"relaxation_and_ground_state": ["The learned potential PET-MAD, first guess at the structure, which DFT may not use (10 atoms): 24 s on 4 vCPUs (AMD EPYC).", "r²SCAN single point, 5 runs (10 atoms): from 9 s (256 k-points, light settings) to 35 s (576 k-points, spin-polarised) on 4 vCPUs (AMD EPYC), summing to 80 s.", "r²SCAN single point, 6 runs (20 atoms, 128 k-points, spin-polarised, light settings): 7 to 13 s each on 16 vCPUs (AMD EPYC), summing to 58 s.", "r²SCAN relaxation, 3 runs (10 atoms, spin-polarised): from 17 s (288 k-points, 6 steps) to 21 s (576 k-points, 4 steps) on 16 vCPUs (AMD EPYC), summing to 55 s.", "r²SCAN single point with band energies (10 atoms, 576 k-points, bands at 162 k-points, spin-polarised): 28 s on 16 vCPUs (AMD EPYC).", "Together these used 45 vCPU-minutes."]}}